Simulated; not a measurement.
{"formula": "K2AgAlAs2", "space_group": "Ibam", "property": "electric field gradients and quadrupole couplings", "method": {"name": "r²SCAN+rVV10", "program": "dft", "known_error": "In our tests on 74 crystals, 83 quadrupole couplings of various elements lay typically 10% from the measured ones, and within 25% four times in five, though small ones can be far off."}, "notes": ["The gradients are for atoms at rest. Vzz is the tensor's principal value of largest size. A coupling is the size of eQVzz/h, for the isotope's tabulated quadrupole moment Q (Stone, IAEA, INDC(NDS)-0833, 2021).", "The remaining notes are on the crystal's structure and ground state.", "The gap in r²SCAN+rVV10 is typically 20 to 30% too narrow, by our tests."], "caution": "Some of these results are doubtful; see the notes after them.", "structure": {"cell": {"a": 6.224, "b": 15.352, "c": 6.2}, "sites": [["K", "8j", 0.218, 0.1743, 0], ["Ag", "4a", 0, 0, 0.25], ["Al", "4b", 0.5, 0, 0.25], ["As", "8j", 0.2115, 0.4027, 0]], "relaxed_in": "r²SCAN+rVV10", "starting_structure": "a calculated one, made by putting other elements into a structure from the Materials Project or the Crystallography Open Database and relaxing it with the learned potential PET-OMat"}, "values": {"sites": {"K": {"Vzz_1e21_V_per_m2": 0.44, "asymmetry": 0.92, "isotope": "39K", "quadrupole_coupling_size_MHz": 0.634, "highest_NQR_line_MHz": 0.359}, "Ag": {"Vzz_1e21_V_per_m2": 4.05, "asymmetry": 0.12}, "Al": {"Vzz_1e21_V_per_m2": 0.62, "asymmetry": 0.97, "isotope": "27Al", "quadrupole_coupling_size_MHz": 2.19, "highest_NQR_line_MHz": 0.583}, "As": {"Vzz_1e21_V_per_m2": -1.5, "asymmetry": 0.09, "Vzz_axis": "at 42° to its shortest bond (to Al)", "isotope": "75As", "quadrupole_coupling_size_MHz": 11.3, "highest_NQR_line_MHz": 5.64}}}, "ground_state": {"method": "r²SCAN+rVV10", "program": "dft", "energy_above_hull_meV_per_atom": 6, "magnetic_order": "none"}, "notes_on_the_results": {"notes": ["Among the atoms of As, Vzz lies along 2 different directions.", "By Löwdin's projections, As's p orbital along the axis of Vzz holds 1.42 electrons, and the two across it 1.45 each on average. These counts move charge from anions to cations, so they compare only between sites with like neighbours, and to about 0.03 electron. In our tests an imbalance of under 0.2 electron followed the gradient poorly.", "Where the asymmetry is near 1, Vzz's sign and axis say little."]}, "run_times": {"this_property": ["r²SCAN+rVV10 single point with electric field gradients (12 atoms, 147 k-points): 37 s on 4 vCPUs (Intel Xeon).", "r²SCAN+rVV10 single point (12 atoms, 147 k-points): 41 s on 4 vCPUs (Intel Xeon).", "Together these used 5.2 vCPU-minutes."]}}